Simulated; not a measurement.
{"subject": "GaN with Pb on 1.39% of the Ga sites (6.1×10²⁰ cm⁻³)", "series": ["Dopants on 1.39% of the Ga sites of GaN (6.1×10²⁰ cm⁻³)", "Pb on Ga in GaN"], "host": {"name": "GaN", "space_group": "P6_3mc", "conventional_vectors_ang": {"a": [1.592, 2.757, 0.0], "b": [1.592, -2.757, 0.0], "c": [0.0, 0.0, -5.184]}, "about": "Its lattice was relaxed beforehand in our DFT code, with r²SCAN.", "conduction_edge_at": "Γ", "valence_edge_at": "Γ"}, "cell": {"about": "One neutral dopant in a periodic cell with the undoped lattice, so the dopants form an ordered array, all of them substitutional, with no pairs, clusters or compensating defects. It doesn't show whether so much can be dissolved, or how much of it would be active in a real sample. In particular, one neutral dopant can't form a negative DX centre by taking another's electron.", "formula": "Ga71N72Pb", "nearest_dopants_apart_ang": 11.0, "vectors_ang": [[0.0, 11.029, 0.0], [-9.552, 5.515, 0.0], [0.0, 0.0, 15.553]]}, "structure": {"method": "r²SCAN in VASP 6.6.1 (our patched build), on a k-mesh of 3×3×3, through Γ, with our own optimiser. PBEsol first relaxed 6 starts with no symmetry in a cell of 72 atoms: the dopant on its site, with its neighbours moved out or in, with a bond broken in either of two ways, and shaken. r²SCAN then relaxed the lowest few there, each with the symmetry that it nearly had, and the best once more with no symmetry and a bond stretched. The lowest, and up to three others that might be lower at this concentration, were then relaxed in this cell. A form with less symmetry is taken only if it's lower by about 0.03 eV. In r²SCAN, a dopant whose valence differs from the replaced atom's began with a moment, and unless one is given lost it, or was lower without it. A hybrid's own relaxation, which wasn't run, might trap a carrier that this leaves free.", "site": "Ga site, beside 4 N", "point_group": "3m", "keeps_the_site's_symmetry": true, "dopant's_move_ang": 0.02, "bonds_ang": ["N 2.230", "N 2.230", "N 2.230", "N 2.254"], "moment_bohr_magnetons": 0.97, "the_replaced_atom's_bonds_ang": ["N 1.946", "N 1.946", "N 1.946", "N 1.954"], "atoms_near_the_dopant_ang": ["Pb 0.000 0.000 0.000", "N 0.000 2.095 -0.765", "N -1.814 -1.047 -0.765", "N 1.814 -1.047 -0.765", "N 0.000 0.000 2.254", "N 0.000 0.000 -3.235", "Ga -1.630 -0.941 2.644", "Ga 1.630 -0.941 2.644", "Ga 0.000 1.882 2.644", "Ga -1.616 2.815 -0.025", "Ga 3.246 -0.009 -0.025", "Ga 1.616 2.815 -0.025", "Ga -1.630 -2.807 -0.025", "Ga -3.246 -0.008 -0.025", "Ga 1.630 -2.807 -0.025", "Ga 1.629 -0.940 -2.678", "Ga 0.000 1.881 -2.678", "Ga -1.629 -0.941 -2.678", "N 3.173 1.832 -0.665", "N 0.000 -3.663 -0.665", "N -3.173 1.832 -0.665", "N -1.588 2.761 1.932", "N 3.185 -0.006 1.932", "N 1.588 2.761 1.932", "N -1.598 -2.755 1.932", "N -3.185 -0.006 1.932", "N 1.597 -2.755 1.932"]}, "lattice_strain": {"method": "r²SCAN in VASP 6.6.1 (our patched build): the doped cell's stress, less the undoped cell's and corrected for the plane waves' cutoff and the forces left on its atoms, over the host's stiffness. This is the strain that would free the cell, to first order, averaged over the dopant's orientations. It includes the free carriers' own effect. The bands below are at the undoped lattice, and the gap's further change is the undoped host's under this strain, in r²SCAN.", "known_error": "Against measured lattices, for 17 dopants in Si, Ge, diamond, GaAs, GaSb and two oxides, the median error in the strain over the dopants' density was 0.25 Å³, or 9%, with every sign right, which passed our check. In those oxides, Nb's in SrTiO₃ was 1% too large, and Sn's in In₂O₃ 37% too small. It has no layered host.", "mean_linear_strain_percent": 0.268, "by_axis_percent": {"across c": 0.25, "along c": 0.304}, "linear_strain_over_the_dopants'_density_ang3": 4.39, "gap's_further_change_eV": -0.057}, "bands": {"method": "Each method is a self-consistent run in VASP 6.6.1 (our patched build) on the structure above, with a Gaussian smearing of 0.08 eV and no spin–orbit coupling. Our own script unfolds its orbitals by projecting them on the host's Bloch states. A doped cell's band edge is where most of the weight of the host's edge state has gone, so the dopant's own states may lie in the gap beyond it. Where the dopant splits degenerate states, an edge or valley is the mean of those that fold onto one k-point of the cell. Changes are from the same cell with no dopant, and an edge's own shift is against the mean potential at the cores of the host's atoms beyond the dopant's neighbours. A share on an atom is that of the weight within all the atoms' spheres. Carriers count as free where over half of their orbital (or 35%, if that gives a whole number of them) lies on the host's few states nearest the edge, or nearly all on its nearest dozen, and the edge itself holds some. Two filled orbitals that share one such state evenly count as one. The plane waves reach 430 eV, with the PAW files Ga_d_GW, N_GW and Pb_d_GW. Levels are from the doped cell's valence edge, and their ranges are over the k-points that were run. The dopant's own are the states with over a quarter of their weight on it, within the energies that were looked at. For these levels, an edge that isn't well defined is taken as the undoped cell's, aligned by the potential at the cores, or, in a cell with no free carriers or partly filled band, as its lowest empty level, if that is higher.", "known_error": "Which of a dopant's carriers are bound, and its own levels, weren't checked against measurements, and one dopant in a cell can't be a mixture of charge states. Mo on 6.25% of In₂O₃'s In sites has no free electrons here in HSE06, though measured Mo-doped films have 2 to 5×10²⁰ cm⁻³. In our tests on F in ZnO and Al in Si, a cutoff of 620 eV with finer grids moved the meta-GGAs' change of gap, Fermi level and mass by at most 1%. For Al in 54 atoms of Si, a finer k-mesh moved HSE06's by 3%, 1% and under 1%. The array's shape matters. For 147 dopants in two shapes of cell, scaled to one concentration, r²SCAN's change of gap differed by a median of 0.012 eV (28% of it), and for one in ten by over 0.04 eV, or more than its own size. ", "r²SCAN, a meta-GGA": {"k_mesh": "3×3×3, through Γ", "spin": "It was started with a moment, and the array's moments are all parallel. An edge's level is the two spins' mean.", "outcome": "The dopant mixes so strongly with the host's conduction band that its electrons are neither clearly free nor clearly bound, so they are given no number, Fermi level or mass.", "moment_bohr_magnetons": {"cell": 0.97, "in_the_dopant's_sphere": 0.2, "in_its_neighbours'": 0.57}, "undoped_gap_eV": 2.326, "conduction_edge": {"note": "It isn't well defined, since the dopant spreads its weight over levels that lie well apart.", "split_in_the_majority_spin_between": [{"shift_eV": -0.595, "weight_percent": 43}, {"shift_eV": 0.303, "weight_percent": 57}]}, "valence_edge": {"shift_eV": -0.002, "weight_kept_percent": 98, "on_the_dopant_percent": 0.3, "minority_spin_over_majority_eV": 0.017}, "gap_between_the_cell's_filled_and_empty_bands_at_the_k_points_run_eV": 0.122, "impurity_bands_in_the_gap": [{"spin": "majority", "mean_eV": 1.96, "range_eV": [1.73, 2.02], "filled_percent": 99, "on_the_dopant_percent": 30, "on_its_neighbours_percent": 51, "can_hold_electrons": 1}], "dopant's_own_levels": [{"shell": "s", "lies": "in the gap", "spin": "majority", "mean_eV": 1.97, "range_eV": [1.84, 2.02], "filled_percent": 99, "on_the_dopant_percent": 31}], "energies_looked_at_eV": [-1.2, 5.8]}, "TASK, a meta-GGA made for band gaps": {"k_mesh": "3×3×3, through Γ", "spin": "It was started with a moment, and the array's moments are all parallel. An edge's level is the two spins' mean.", "outcome": "It gives no free carriers.", "moment_bohr_magnetons": {"cell": 1.0, "in_the_dopant's_sphere": 0.23, "in_its_neighbours'": 0.64}, "undoped_gap_eV": 2.982, "conduction_edge": {"note": "It isn't well defined, since the dopant spreads its weight over levels that lie well apart.", "split_in_the_minority_spin_between": [{"shift_eV": -0.378, "weight_percent": 58}, {"shift_eV": 0.391, "weight_percent": 41}]}, "valence_edge": {"shift_eV": 0.001, "weight_kept_percent": 98, "on_the_dopant_percent": 0.3, "minority_spin_over_majority_eV": 0.024}, "gap_between_the_cell's_filled_and_empty_bands_at_the_k_points_run_eV": 0.453, "conduction_band_at_the_level_that_one_electron_for_each_dopant_would_reach": {"slope_over_the_undoped_band's": 0.94, "with_only_the_seven_nearest_put_down_to_the_array": 0.92, "with_the_array's_own_slowing": 0.87, "weight_kept_percent": 86, "on_the_dopant_percent": 2.2, "mostly_in_its_shell": "s", "on_the_replaced_atom_when_undoped_percent": 0.5}, "impurity_bands_in_the_gap": [{"spin": "majority", "mean_eV": 2.11, "range_eV": [1.96, 2.15], "filled_percent": 100, "on_the_dopant_percent": 32, "on_its_neighbours_percent": 53, "can_hold_electrons": 1}, {"spin": "minority", "mean_eV": 2.9, "range_eV": [2.6, 2.97], "filled_percent": 0, "on_the_dopant_percent": 30, "on_its_neighbours_percent": 49, "can_hold_electrons": 1}], "dopant's_own_levels": [{"shell": "s", "lies": "in the gap", "spin": "majority", "mean_eV": 2.11, "range_eV": [1.96, 2.15], "filled_percent": 100, "on_the_dopant_percent": 32}, {"shell": "s", "lies": "in the gap", "spin": "minority", "mean_eV": 2.91, "range_eV": [2.75, 2.97], "filled_percent": 0, "on_the_dopant_percent": 31}], "energies_looked_at_eV": [-1.2, 6.5]}, "LAK, a meta-GGA made for gaps and bonding": {"k_mesh": "3×3×3, through Γ", "spin": "It was started with a moment, and the array's moments are all parallel. An edge's level is the two spins' mean.", "outcome": "It gives no free carriers.", "moment_bohr_magnetons": {"cell": 1.0, "in_the_dopant's_sphere": 0.22, "in_its_neighbours'": 0.62}, "undoped_gap_eV": 2.699, "conduction_edge": {"note": "It isn't well defined, since the dopant spreads its weight over levels that lie well apart.", "split_in_the_majority_spin_between": [{"shift_eV": -0.87, "weight_percent": 29}, {"shift_eV": 0.238, "weight_percent": 70}]}, "valence_edge": {"shift_eV": 0.0, "weight_kept_percent": 98, "on_the_dopant_percent": 0.4, "minority_spin_over_majority_eV": 0.019}, "gap_between_the_cell's_filled_and_empty_bands_at_the_k_points_run_eV": 0.439, "conduction_band_at_the_level_that_one_electron_for_each_dopant_would_reach": {"slope_over_the_undoped_band's": 0.92, "with_only_the_seven_nearest_put_down_to_the_array": 0.89, "with_the_array's_own_slowing": 0.83, "weight_kept_percent": 82, "on_the_dopant_percent": 3.3, "mostly_in_its_shell": "s", "on_the_replaced_atom_when_undoped_percent": 0.5}, "impurity_bands_in_the_gap": [{"spin": "majority", "mean_eV": 2.0, "range_eV": [1.83, 2.04], "filled_percent": 100, "on_the_dopant_percent": 31, "on_its_neighbours_percent": 52, "can_hold_electrons": 1}], "dopant's_own_levels": [{"shell": "s", "lies": "in the gap", "spin": "majority", "mean_eV": 2.0, "range_eV": [1.83, 2.04], "filled_percent": 100, "on_the_dopant_percent": 31}, {"shell": "s", "lies": "in the conduction band", "spin": "minority", "mean_eV": 2.94, "range_eV": [2.88, 3.0], "filled_percent": 0, "on_the_dopant_percent": 30}], "energies_looked_at_eV": [-1.2, 6.2]}, "no_result": {"HSE06": "It wasn't run in this cell."}, "agreement": "The methods that give one agree on the number of free carriers."}, "run_times": ["PBEsol relaxation of a doped cell in VASP, 6 runs (72 atoms): 151 to 312 s each on 8 vCPUs (AMD EPYC, Intel Xeon).", "r²SCAN relaxation of a doped cell in VASP, 5 runs (72 to 144 atoms): 1,787 to 41,122 s each on 32 vCPUs (AMD EPYC, Intel Xeon).", "r²SCAN bands of the doped cell in VASP (144 atoms): 5,399 s on 32 vCPUs (Intel Xeon).", "r²SCAN bands of the undoped cell in VASP (144 atoms): 2,691 s on 32 vCPUs (AMD EPYC).", "TASK bands of the doped cell in VASP (144 atoms): 6,669 s on 32 vCPUs (AMD EPYC).", "TASK bands of the undoped cell in VASP (144 atoms): 1,520 s on 32 vCPUs (AMD EPYC).", "LAK bands of the doped cell in VASP (144 atoms): 4,190 s on 32 vCPUs (Intel Xeon).", "LAK bands of the undoped cell in VASP (144 atoms): 2,446 s on 32 vCPUs (AMD EPYC).", "r²SCAN stress of the doped cell in VASP (144 atoms): 5,771 s on 32 vCPUs (AMD EPYC).", "r²SCAN stress of the undoped cell in VASP (144 atoms): 1,853 s on 32 vCPUs (AMD EPYC)."]}